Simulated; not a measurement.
{"formula": "Ir11Zn6B6", "space_group": "Pmmm", "property": "optical response and colour of a metal", "method": {"name": "r²SCAN", "program": "dft", "known_error": "In our tests on 21 metals, its reflectance near 633 nm missed the measured one by 4 percentage points in the median, but by 19 to 28 in copper, TiN and AuAl₂, and in an earlier test by 38 in VN."}, "notes": ["The spectrum is that of independent particles, without local fields or spin–orbit coupling. The free electrons' damping isn't calculated, but taken as 0.1 eV. The transitions between bands are smeared by 0.1 eV, and their lifetimes, which would smooth peaks and dips, are left out.", "A reflectance is a flat surface's at normal incidence, and the colour is that of its mirror reflection in daylight. They and ε are means over polarisations. The film is free-standing and has that mean ε, and the sunlight is AM1.5G. The sphere is far smaller than the wavelength, and a value for a range is a mean over photon energy.", "The lowest plasmon is taken as the first energy at which ε₁ rises through zero with an ε₂ under 2, or under 5 if that zero is sharp. The strongest peak of energy loss can lie far higher. Over 8 eV ε₁ often grazes zero, so the plasmon can be many eV wide, and another zero could have counted. Its energy hasn't been tested against measurement."], "structure": {"cell": {"a": 2.868, "b": 8.595, "c": 11.345}, "sites": [["Ir", "1a", 0, 0, 0], ["Ir", "2r", 0, 0.5, 0.3186], ["Ir", "4u", 0, 0.1746, 0.3578], ["Ir", "4u", 0, 0.2891, 0.1238], ["Zn", "1d", 0.5, 0, 0.5], ["Zn", "1f", 0.5, 0.5, 0], ["Zn", "2p", 0.5, 0.3545, 0.5], ["Zn", "2s", 0.5, 0, 0.2098], ["B", "2o", 0.5, 0.1933, 0], ["B", "4v", 0.5, 0.3156, 0.2703]], "relaxed_in": "r²SCAN", "starting_structure": "a calculated one from the Materials Project"}, "values": {"unscreened_plasma_energy_of_free_electrons_eV": 3.06, "least_unscreened_plasma_energy_over_polarisations_eV": 2.53, "polarisation_of_plasmon_and_onset": "along a", "lowest_plasmon_eV": 23.94, "interband_onset_eV": null, "reflectance_percent": {"450 nm": 43, "550 nm": 48, "633 nm": 49, "650 nm": 49}, "permittivity_at_633_nm": {"ε1": 5.4, "ε2": 19}, "interband_ε2": {"0.5 eV": 46, "0.75 eV": 30, "1 eV": 28, "1.25 eV": 24, "1.5 eV": 21, "2 eV": 19, "3 eV": 13, "5 eV": 9.6}, "colour_CIELAB": {"L*": 75, "a*": 0, "b*": 6, "C*": 6}, "sunlight_absorbed_by_an_opaque_piece_percent": 49, "daylight_through_a_10_nm_film_percent": 26, "width_of_hyperbolic_range_eV": 0.0, "absorption_of_a_small_sphere_in_water_um2_per_um3": {"400 to 700 nm": 14, "700 to 1350 nm": 5.0}, "mean_interband_ε2_from_800_to_2500_nm": 28}, "ground_state": {"method": "r²SCAN", "program": "dft", "energy_above_hull_meV_per_atom": 13, "magnetic_order": "none"}, "notes_on_the_results": {"notes": ["The free electrons' plasma energy is 3.06 eV (3.9 along a, 2.5 along b and 2.6 along c). The plasmon is given for light polarised along a, where the crystal conducts best. That polarisation's ε₁ first rises through zero at 0.84 eV, but with an ε₂ of 11 that is too damped to count as a plasmon. The lowest zero that is sharp, or has little loss, is the plasmon at 23.94 eV.", "For light polarised along a, the ε₂ of the transitions between bands is already over 1 at 0.3 eV, the lowest energy that is looked at, so no onset is given. A clear window, in which it stays under 1 just above the plasmon, is looked for only where the plasmon lies under 5 eV.", "At 633 nm, depending on the polarisation, it reflects 48% along a, 46% along b and 53% along c, a contrast of 7 points.", "The absorption of a small sphere of it in water has no strong, clear peak between 0.5 and 5 eV, but rises to 44 μm² per μm³ by 5 eV. The sphere's plasmon needs ε₁ near −3.5 and a small ε₂.", "From 1.25 eV to 1.60 eV, ε₁ is negative for one polarisation and positive for another, and that is the widest of several such stretches. But to count as hyperbolic it has to be larger in size than ε₂ in both, and no such range is 0.05 eV wide. Within that stretch it comes nearest at 1.44 eV, where ε is 18 + 16i along a, 2.5 + 26i along b and −4.8 + 26i along c."]}, "run_times": {"this_property": ["r²SCAN single point with independent-particle optics (23 atoms, 216 k-points, 108-point k-mesh for the optics, 285 bands, k·p interpolation between the k-points): 2.1 min on 16 vCPUs (Intel Xeon)."]}}